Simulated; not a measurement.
{"formula": "KNaAgSb", "space_group": "P2_1/m", "property": "refractive index and optical absorption", "method": {"name": "r²SCAN+rVV10 by independent particles, moved to HSE06's gap, without excitons, local fields, phonons or spin–orbit coupling", "program": "dft", "known_error": "In our tests on 54 crystals with direct gaps over 1.2 eV, it missed the refractive index measured below the gap by 3% on average, while Abbe numbers were about a quarter too high, and absorption near the edge was often only half the measured."}, "notes": ["If p, d or f levels of Sb form a band edge, spin–orbit coupling mixes them, which can shrink the spread between polarisations.", "The onsets share the error of HSE06's gap. In our tests on 80 compounds of Cu or Ag, HSE06 missed the measured gap by 0.35 eV on average, and was usually too narrow.", "Coordinates of k are in the reciprocal axes of the conventional cell.", "The remaining notes are on the crystal's structure and ground state.", "Without spin–orbit coupling, a narrow gap in r²SCAN+rVV10 of a compound of Sb, Te, Hg or Tl can be too wide as well as too narrow."], "caution": "Some of these results are doubtful; see the notes after them.", "structure": {"cell": {"a": 5.949, "b": 5.846, "c": 6.93, "beta": 102.46}, "sites": [["K", "2e", 0.4386, 0.25, 0.82], ["Na", "2e", 0.814, 0.25, 0.4987], ["Ag", "2a", 0, 0, 0], ["Sb", "2e", 0.2503, 0.25, 0.2969]], "relaxed_in": "r²SCAN+rVV10", "starting_structure": "a calculated one from the Open Quantum Materials Database"}, "values": {"refractive_index_at_long_wavelengths": 2.91, "electronic_permittivity": 8.5, "refractive_index_at_589_nm": 3.75, "refractive_index_at_589_nm_by_polarisation": {"at 37° from c": 2.97, "along b": 4.0, "at 49° from a": 4.34}, "birefringence_at_long_wavelengths": 0.612, "birefringence_at_589_nm": 1.378, "abbe_number": null, "onset_of_direct_absorption_at_1_per_μm_eV": 1.68, "onset_above_band_gap_eV": 0.31, "onset_of_direct_absorption_at_10_per_μm_eV": 1.87, "direct_absorption_at_589_nm_per_μm": 14, "efficiency_of_an_ideal_solar_cell_0.5_μm_thick_by_direct_absorption_percent": 22.4}, "ground_state": {"method": "r²SCAN+rVV10", "program": "dft", "energy_above_hull_meV_per_atom": 5, "magnetic_order": "none"}, "notes_on_the_results": {"notes": ["Every transition is moved up by 0.24 eV, which makes the least direct gap 1.68 eV, as in HSE06. The band gap in HSE06 is 1.37 eV, and without phonons nothing is absorbed between the two.", "The transition across r²SCAN+rVV10's least direct gap, at a point near k = (0.04, 0, 0.12), is allowed: its Kane energy 2|p|²/m is 2.40 eV, as a mean over polarisations.", "Some polarisation reaches 1 per μm at 1.68 eV, and at 1.98 eV all of them do, a spread of 0.31 eV. The first polarisation lies along b and the last at 23° from a, 90° apart.", "Up to 9 eV, the mean ε₂, smoothed by 0.1 eV, has a peak of 15 at 2.8 eV.", "Light of 589 nm lies above the direct gap, so the index there is the real part of a complex one, which we haven't tested and which can change fast with the wavelength. The mean index rises by 0.1258 from 656 to 486 nm, for an Abbe number of 21.9, which doesn't count, since the crystal absorbs at or near those wavelengths.", "Sunlight (AM1.5G) offers 34.1 mA/cm² above the band gap of 1.37 eV, of which a film 500 nm thick on a mirror, with no reflection at its front, absorbs 22.9 by direct transitions. With only the radiative loss of a perfect absorber with that gap, a film's efficiency would be 22.4%. With so indirect a gap a real film also absorbs with a phonon's help, as silicon does, and could be far more efficient.", "Spin–orbit coupling, which is left out, narrows the least direct gap by 0.16 eV, and may move the onsets by as much."]}, "run_times": {"this_property": ["HSE06 single point with band energies (8 atoms, 80 k-points, bands at 7 k-points): 19 s on 16 vCPUs (AMD EPYC).", "r²SCAN+rVV10 single point with independent-particle optics (8 atoms, 72 k-points, 36-point k-mesh for the optics, 94 bands, k·p interpolation between the k-points): 27 s on 4 vCPUs (AMD EPYC).", "r²SCAN+rVV10 single point with independent-particle optics (8 atoms, 72 k-points, 1 k-point for the optics, 14 empty bands): 18 s on 4 vCPUs (AMD EPYC).", "Together these used 8.1 vCPU-minutes."]}}